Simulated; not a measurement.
{"formula": "Co9S8", "space_group": "Fm-3m", "property": "a calculation that gave no result", "of": {"calculation": "harmonic phonons", "settings": {"functional": "r2SCAN", "listed": true, "wide": true}}, "method": {"name": "harmonic phonons, for the crystal as relaxed in r²SCAN", "program": "dft"}, "notes": ["The remaining notes are on the crystal's structure and ground state.", "r²SCAN puts the magnetic metals Cr, Fe and Co too low in energy beside many of their compounds, so this crystal's energy above the hull may be too high."], "caution": "Some of these results are doubtful; see the notes after them.", "structure": {"cell": {"a": 9.724}, "sites": [["Co", "4a", 0, 0, 0], ["Co", "32f", 0.3738, 0.3738, 0.3738], ["S", "8c", 0.25, 0.25, 0.25], ["S", "24e", 0.2387, 0, 0]], "relaxed_in": "r²SCAN", "starting_structure": "a measured one from the Crystallography Open Database"}, "ground_state": {"method": "r²SCAN", "program": "dft", "energy_above_hull_meV_per_atom": 50, "magnetic_order": "antiferromagnetic", "kind_of_order_is_decided_in_this_method": false}, "notes_on_the_results": {"notes": ["The spectrum isn't settled, since shifts of the atoms by about 0.003 Å changed the energy or the moments by more than harmonic forces allow.", "The remaining notes are on the crystal's structure and ground state.", "Its volume ends 6% smaller than in the measured structure from which it began, which is beyond the usual error.", "An atom of Co has a shortest bond of 2.32 Å, against 2.48 in the starting structure. So it may have ended in a lower spin state than the real crystal's, and then the structure, moments and gap aren't the real one's.", "Learned potentials relaxed some other structures of this formula and put them higher, and DFT didn't calculate them, so one may still be lower.", "The magnetic order is undecided, since the lowest states are too close to rank with confidence. DFT often gives a metal weak moments that the real one lacks, so this one's may not be real."]}, "run_times": {"this_calculation": ["r²SCAN single point, 18 runs (spin-polarised): from 52 s (17 atoms, 8×8×8 k-mesh) to 33 min (34 atoms, 256 k-points) on 16 vCPUs (AMD EPYC), summing to 3.4 h."]}}